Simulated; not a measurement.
{"formula": "CeScO3", "space_group": "Pnma", "property": "band gap and magnetic moments under pressure", "method": {"name": "r²SCAN+U (U = 1 eV on Ce), from cells of slightly less and more volume with the shape and atoms relaxed, at 0 K", "program": "dft", "known_error": "In our tests of r²SCAN on nine mostly stiff crystals without moments, the gap's dE/d ln V was on average 1.0 eV from the measured one and its dE/dP 7 meV per GPa, though a soft crystal's error per GPa can be many times that, and those tests say nothing of a magnet's slopes."}, "notes": ["The remaining notes are on the crystal's structure and ground state.", "In our tests on UO₂, CeO₂ and CeF₃, the gap in r²SCAN+U was about 1 to 3 eV too narrow (against the measured gaps in Chen and Kaltsoyannis, J. Phys. Chem. C 126, 11426, 2022; Lukens et al., Chemical Science, 2023; and Itoh et al., Journal of Luminescence, 2009).", "r²SCAN+U can choose the wrong magnetic order, or give one to a crystal that really has none."], "caution": "Some of these results are doubtful; see the notes after them.", "structure": {"cell": {"a": 5.808, "b": 8.049, "c": 5.626}, "sites": [["Ce", "4c", 0.0527, 0.25, 0.4877], ["Sc", "4a", 0, 0, 0], ["O", "4c", 0.4623, 0.25, 0.6045], ["O", "8d", 0.201, 0.5546, 0.6999]], "relaxed_in": "r²SCAN+U (U = 1 eV on Ce)", "starting_structure": "a calculated one from the Materials Project"}, "values": {"gap_slope_with_pressure_meV_per_GPa": -4.9, "gap_slope_with_log_volume_eV": 0.83, "least_direct_gap_slope_with_log_volume_eV": 0.63, "log_moment_slope_with_log_volume": 0.08, "hydrostatic_bulk_modulus_GPa": 169}, "measured": ["The measured bulk modulus is 177 GPa, at room temperature, by x-ray diffraction under pressure, on a powder (Errandonea et al., arXiv:1708.05427, 2017).", "A bulk modulus that is fitted to volumes under pressure depends on how fast the fit lets it rise with pressure, and can be off by several per cent. At room temperature it also tends to lie below its value at 0 K.", "Measured: bulk modulus 177 GPa (orthorhombic perovskite, 300 K, synchrotron powder XRD)."], "ground_state": {"method": "r²SCAN+U", "program": "dft", "energy_above_hull_meV_per_atom": 0, "band_gap_eV": 1.87, "magnetic_order": "antiferromagnetic", "kind_of_order_is_decided_in_this_method": false}, "notes_on_the_results": {"notes": ["With 2% less and more volume (steps of 0.02 in ln V), and the shape and atoms relaxed, in the same magnetic order, the pressure changes by +3.52 and −3.24 GPa, which is a bulk modulus of 169 GPa. Each 1% of volume changes a by 0.33%, b by 0.38% and c by 0.28%.", "The r²SCAN+U gap changes by −17 meV when squeezed and by +16 meV when stretched, so dE/d ln V is 0.83 eV and dE/dP is −4.9 meV per GPa.", "The least direct gap changes by −13 meV when squeezed and by +12 meV when stretched, so its dE/d ln V is 0.63 eV and its dE/dP is −3.7 meV per GPa.", "The integral of the spin density's size, which is 0.21 μB per atom, changes by −0.17% when squeezed and by +0.15% when stretched, so d ln m/d ln V is 0.08.", "A slope of under 1 eV in the volume is within the method's error, so even its sign is unsure.", "The remaining notes are on the crystal's structure and ground state.", "Learned potentials relaxed some other structures of this formula and put them higher, and DFT didn't calculate them, so one may still be lower.", "The magnetic order is undecided, since the lowest states are too close to rank with confidence.", "The gap depends on the order: in r²SCAN+U and on the same k-points, another state, with a net moment of 0.5 μB per formula unit, has a gap that is 0.16 eV narrower."]}, "run_times": {"this_property": ["r²SCAN+U relaxation in a fixed cell, 6 runs (20 atoms, 150 k-points, spin-polarised): from 2.6 min (3 steps) to 5.7 min (6 steps) on 16 vCPUs (AMD EPYC), summing to 23 min.", "r²SCAN+U single point with band energies, 3 runs (20 atoms, 150 k-points, bands at 49 k-points, spin-polarised): 2.0 to 2.1 min each on 16 vCPUs (AMD EPYC), summing to 6.1 min.", "Together these used 7.8 vCPU-hours."]}}